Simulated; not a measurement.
{"formula": "CdSO4", "space_group": "Pmn2_1", "property": "effective masses", "method": {"name": "r²SCAN without spin–orbit coupling or phonons, as the bare bands' conductivity masses, averaged over each edge's carriers at 300 K", "program": "The DFT code and BoltzTraP2 26.3.1", "known_error": "We have no test on bands as narrow as its holes', whose masses depend strongly on the functional, and whose real carriers often hop as small polarons, while in our tests the electrons' masses of 12 semiconductors were 8% off HSE06's."}, "notes": ["A carrier's mass is the harmonic mean over directions.", "The distance to the next band is the least at one k-point, among the states within 0.1 eV of the edge.", "Coordinates of k are in the reciprocal axes of the conventional cell.", "The remaining notes are on the crystal's structure and ground state.", "The gap in r²SCAN is typically 20 to 30% too narrow, by our tests."], "structure": {"cell": {"a": 6.578, "b": 4.712, "c": 4.741}, "sites": [["Cd", "2a", 0, 0.1389, 0], ["S", "2a", 0, 0.666, 0.478], ["O", "2a", 0, 0.3593, 0.4181], ["O", "2a", 0, 0.7005, 0.7879], ["O", "4b", 0.1796, 0.8066, 0.3478]], "relaxed_in": "r²SCAN", "starting_structure": "a measured one from the Crystallography Open Database"}, "values": {"electron_mass_mₑ": 0.45, "electron_masses_by_direction_mₑ": {"along a": 0.41, "along b": 0.47, "along c": 0.47}, "electron_density_of_states_mass_mₑ": 0.44, "effective_density_of_conduction_states_at_300_K_per_cm3": 7.4e+18, "conduction_bottom_at": "Γ", "distance_to_the_next_conduction_band_eV": 1.35, "hole_mass_mₑ": 4.4, "hole_masses_by_direction_mₑ": {"along b": 2.5, "along a": 5.5, "along c": 10}, "hole_density_of_states_mass_mₑ": 8.8, "effective_density_of_valence_states_at_300_K_per_cm3": 6.5e+20, "valence_top_at": "zone-boundary point k = (0, 0.5, 0)", "distance_to_the_next_valence_band_eV": 0.0}, "ground_state": {"method": "r²SCAN", "program": "dft", "energy_above_hull_meV_per_atom": 0, "magnetic_order": "none"}, "run_times": {"this_property": ["r²SCAN single point with band energies, 3 runs (12 atoms, 72 k-points): from 8 s (bands at 1 k-point) to 23 s (bands at 72 k-points) on 4 vCPUs (AMD EPYC), summing to 46 s.", "r²SCAN single point with band energies, 4 runs (12 atoms, 72 k-points): from 8 s (bands at 255 k-points) to 16 s (bands at 320 k-points) on 16 vCPUs (AMD EPYC), summing to 51 s.", "BoltzTraP2, band interpolation and Boltzmann transport (12 atoms, 5 bands, 641 irreducible k-points): 25 s on 4 vCPUs (AMD EPYC).", "Together these used 18 vCPU-minutes."]}}